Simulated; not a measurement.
{"formula": "Na2CaNiF6", "space_group": "P2_1/c", "property": "magnetic ground state among collinear orders", "method": {"name": "r²SCAN+U (U = 2.4 eV on Ni)", "program": "dft", "known_error": "On oxides and halides with a U in our tests, it told rightly whether a magnet has a net moment or is an antiferromagnet in 158 of 184, missed measured ordered moments by 0.3 μB on average, and gave an order to 10 of 11 that really have none. Its competing phases and elements may have used any of our builds. Put on one zero, their energies agreed within 0.13 meV per atom in nine of ten, but about one magnetic run in fifty ended in another state."}, "notes": ["The moments are spins alone, and a site's is that within a sphere whose radius is about 0.4 of its atom's shortest bond.", "In our tests on five chlorides and bromides, the gap in r²SCAN with a U was up to 1.5 eV too narrow. We have tested no fluoride, whose gap may be several eV too narrow."], "caution": "Some of these results are doubtful; see the notes after them.", "structure": {"cell": {"a": 5.512, "b": 5.77, "c": 9.649, "beta": 124.21}, "sites": [["Na", "4e", 0.2673, 0.061, 0.7482], ["Ca", "2a", 0, 0, 0], ["Ni", "2d", 0.5, 0, 0.5], ["F", "4e", 0.1401, 0.0592, 0.2656], ["F", "4e", 0.2664, 0.6819, 0.0618], ["F", "4e", 0.3963, 0.2082, 0.0713]], "relaxed_in": "r²SCAN+U (U = 2.4 eV on Ni)", "starting_structure": "a calculated one from the Alexandria database"}, "values": {"magnetic_order": "ferromagnetic", "kind_of_order_is_decided_in_this_method": false, "net_moment_μB_per_formula_unit": 2.0, "magnetisation_T": 0.18, "site_moments_μB": {"Ni": 1.75}, "list_of_orders": [{"order": "spins opposed in all of the Ni–Ni pairs at 5.51 Å, all at 5.62 Å and none at 5.77 Å", "energy_meV_per_magnetic_atom": -0.1}, {"order": "spins opposed in all of the Ni–Ni pairs at 5.51 Å, none at 5.62 Å and none at 5.77 Å", "energy_meV_per_magnetic_atom": -0.1}, {"order": "spins opposed in all of the Ni–Ni pairs at 5.51 Å, half at 5.62 Å and none at 5.77 Å", "energy_meV_per_magnetic_atom": 0.0}, {"order": "spins opposed in none of the Ni–Ni pairs at 5.51 Å, half at 5.62 Å and all at 5.77 Å", "energy_meV_per_magnetic_atom": 0.0}, {"order": "parallel spins", "energy_meV_per_magnetic_atom": 0}]}, "ground_state": {"method": "r²SCAN+U", "program": "dft", "energy_above_hull_meV_per_atom": 42}, "notes_on_the_results": {"notes": ["By their coarse meshes of k-points, the list's energies can be several meV off.", "The lowest orders that were compared lie within 1 meV per magnetic atom of each other, so in this method the crystal would order only below about 10 K, if at all, unless other pairs of spins couple more strongly.", "The magnetic order is undecided, since the lowest states are too close to rank with confidence. One of them has opposed spins and no net moment, and the values are for another.", "This is the lowest state found from nine collinear starts. The list's distances and energies, per Ni, are from rougher runs with fewer k-points, on the structure relaxed from parallel spins. The differences below zero are too small for those runs to tell, and the lowest had no final run. In the rougher runs, an opposed order at −0.1 meV per Ni has a gap in r²SCAN+U that is 0.05 eV wider than parallel spins'. The list leaves out further states, from 0.0 up."]}}